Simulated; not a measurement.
{"formula": "SrLaMg2", "space_group": "Fm-3m", "property": "Bader charges", "method": {"name": "r²SCAN, with Bader's analysis of the density", "program": "our DFT code", "known_error": "In our tests on over 100 crystals, our DFT code's and VASP's mean charges of an element differed by 0.01 e in the median, and by about 0.3 e at most, in perchlorates, where our DFT code's match a calculation with all the electrons."}, "notes": ["A Bader charge is not an oxidation state: in a salt it's usually smaller, and in an alloy it also counts how the atoms share the space.", "Our own script averages the atoms' charges, and gives any maximum of the density on a bond between two like atoms of a non-metal or metalloid to those atoms.", "Electrons between the atoms, as in an electride, count as an atom's unless the density has a maximum there."], "caution": "The crystal's structure or ground state is in some doubt; see the notes after the results.", "values": {"mean_charges_e": {"Sr": 1.16, "La": 0.6, "Mg": -0.88}, "mean_basin_volumes_Å3": {"Sr": 23.5, "La": 36.9, "Mg": 37.9}}, "structure": {"cell": {"a": 8.165}, "sites": [["Sr", "4a", 0, 0, 0], ["La", "4b", 0.5, 0.5, 0.5], ["Mg", "8c", 0.25, 0.25, 0.25]], "relaxed_in": "r²SCAN", "starting_structure": "a calculated one from the Alexandria database"}, "ground_state": {"method": "r²SCAN", "program": "our DFT code", "energy_above_hull_meV_per_atom": 51, "magnetic_order": "none"}, "notes_on_the_results": {"notes": ["The remaining notes are on the crystal's structure and ground state.", "Another structure of this formula, one from Alexandria in space group P4/mmm, lies 15 meV per atom below the crystal."]}, "run_times": {"this_property": ["Our DFT code, r²SCAN single point with Bader charges (4 atoms, 12×12×12 k-mesh): 11 s on 4 vCPUs (Intel Xeon)."]}}